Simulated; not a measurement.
{"formula": "LaSe2", "space_group": "P2_1/c", "property": "Bader charges", "method": {"name": "r²SCAN+rVV10, with Bader's analysis of the density", "program": "our DFT code", "known_error": "In our tests on over 100 crystals, our DFT code's and VASP's mean charges of an element differed by 0.01 e in the median, and by about 0.3 e at most, in perchlorates, where our DFT code's match a calculation with all the electrons."}, "notes": ["Sites are numbered by element in the order of the structure's list, and are given only where an element's atoms differ by 0.05 e or more.", "A Bader charge is not an oxidation state: in a salt it's usually smaller, and in an alloy it also counts how the atoms share the space.", "Our own script averages the atoms' charges, and gives any maximum of the density on a bond between two like atoms of a non-metal or metalloid to those atoms."], "caution": "The crystal's structure or ground state is in some doubt; see the notes after the results.", "values": {"mean_charges_e": {"La": 1.83, "Se": -0.92}, "charges_of_unlike_sites_e": {"Se1": -1.22, "Se2": -0.61}, "mean_basin_volumes_Å3": {"La": 21.0, "Se": 28.5}}, "structure": {"cell": {"a": 8.584, "b": 4.263, "c": 8.514, "beta": 90.14}, "sites": [["La", "4e", 0.2235, 0.221, 0.3727], ["Se", "4e", 0.1344, 0.7417, 0.1253], ["Se", "4e", 0.4978, 0.6762, 0.384]], "relaxed_in": "r²SCAN+rVV10", "starting_structure": "a calculated one from the Materials Project"}, "ground_state": {"method": "r²SCAN+rVV10", "program": "our DFT code", "energy_above_hull_meV_per_atom": 0, "magnetic_order": "none"}, "notes_on_the_results": {"notes": ["The remaining notes are on the crystal's structure and ground state.", "In r²SCAN+rVV10, a gap as narrow as this crystal's is often half the real one, or less."]}, "run_times": {"this_property": ["Our DFT code, r²SCAN+rVV10 single point with Bader charges (12 atoms, 108 k-points): 18 s on 16 vCPUs (AMD EPYC)."]}}